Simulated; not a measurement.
{"formula": "Sr3W2O9", "space_group": "R-3c", "property": "Seebeck coefficient against doping and temperature", "of": {"carriers": "electrons"}, "method": {"name": "Boltzmann equation at a constant relaxation time, on r²SCAN's bands with spin–orbit coupling", "program": "The DFT code and BoltzTraP2 26.3.1", "known_error": "In our only tests with gaps over 1 eV in r²SCAN, on three oxides and TiCoSb, whose gaps reach 2.2 eV, it fell short of all 14 measured coefficients, typically by a third."}, "notes": ["BoltzTraP2 interpolated the bands from 40 k-points that symmetry leaves distinct, and misses further points near the edges by about 3 meV.", "Each mass is that of one parabolic band with as many electrons and the same conductivity or Seebeck coefficient.", "The values without an axis are for grains of all orientations side by side.", "While one sign of carrier conducts, the coefficient depends on how the relaxation time changes with energy, and not on its length. The second set of values has scattering in proportion to the density of states, which in doped crystals missed measurements by more, nearly always falling short, and sometimes had the wrong sign.", "Doping only moves the Fermi level in the static crystal's bands, which is crude at 10²¹ per cm³. Phonon drag and polarons are left out, and whether the crystal can be so doped or so heated isn't calculated.", "The remaining notes are on the crystal's structure and ground state.", "In a wide-gap oxide of Ti, V, Nb, Ta, Mo or W, the gap in r²SCAN is typically 0 to 15% below the measured edge of absorption, by our tests."], "caution": "Some of these results are doubtful; see the notes after them.", "structure": {"cell": {"a": 9.769, "c": 13.559}, "sites": [["Sr", "18e", 0.3253, 0, 0.25], ["W", "12c", 0, 0, 0.1424], ["O", "18e", 0.8493, 0, 0.25], ["O", "36f", 0.005, 0.1706, 0.4132]], "relaxed_in": "r²SCAN", "starting_structure": "a calculated one from the Materials Project"}, "values": {"net_doping_per_cm3": [1e+18, 1e+19, 1e+20, 1e+21], "seebeck_coefficient_microvolt_per_K": {"300 K": [-754, -555, -356, -155], "600 K": [-796, -598, -399, -199], "900 K": [-824, -626, -427, -228]}, "seebeck_coefficient_with_scattering_by_density_of_states_microvolt_per_K": {"300 K": [-748, -550, -352, -159], "600 K": [-802, -604, -405, -206], "900 K": [-828, -630, -431, -232]}, "seebeck_coefficient_by_axis_microvolt_per_K": {"a": {"300 K": [-748, -550, -351, -150], "600 K": [-797, -598, -400, -201], "900 K": [-832, -633, -435, -237]}, "c": {"300 K": [-756, -558, -359, -158], "600 K": [-796, -598, -399, -198], "900 K": [-820, -622, -423, -223]}}, "conductivity_over_relaxation_time_1e18_per_ohm_m_s": {"300 K": [0.0043, 0.043, 0.42, 3.7], "600 K": [0.0028, 0.028, 0.27, 2.5], "900 K": [0.0021, 0.021, 0.2, 1.9]}, "conductivity_over_relaxation_time_by_axis_1e18_per_ohm_m_s": {"a": {"300 K": [0.0022, 0.022, 0.21, 1.8], "600 K": [0.0014, 0.014, 0.13, 1.2], "900 K": [0.001, 0.01, 0.1, 0.96]}, "c": {"300 K": [0.0085, 0.085, 0.84, 7.5], "600 K": [0.0056, 0.055, 0.55, 5.1], "900 K": [0.0041, 0.041, 0.41, 3.8]}}, "fermi_level_above_the_conduction_band_bottom_eV": {"300 K": [-0.19, -0.13, -0.07, 0.0], "600 K": [-0.41, -0.29, -0.17, -0.04], "900 K": [-0.65, -0.47, -0.29, -0.1]}, "conductivity_mass_in_electron_masses": {"300 K": [6.6, 6.6, 6.7, 7.6], "600 K": [10, 10, 10, 11], "900 K": [14, 14, 14, 15]}, "seebeck_mass_in_electron_masses": {"300 K": [7.5, 7.5, 7.4, 6.4], "600 K": [5.2, 5.2, 5.2, 4.7], "900 K": [4.3, 4.3, 4.3, 4.1]}, "highest_power_factor_over_relaxation_time_1e10_W_per_m_K2_s": {"300 K": 9.5, "600 K": 9.9, "900 K": 9.9}, "doping_at_that_power_factor_per_cm3": {"300 K": 7e+20, "600 K": 1e+21, "900 K": 1e+21}, "seebeck_coefficient_at_that_power_factor_microvolt_per_K": {"300 K": -193, "600 K": -199, "900 K": -228}, "gap_of_these_bands_eV": 3.8}, "ground_state": {"method": "r²SCAN", "program": "dft", "energy_above_hull_meV_per_atom": 70, "magnetic_order": "none"}, "notes_on_the_results": {"notes": ["The electrons are so heavy that they may hop rather than move in bands, which the calculation assumes.", "The bands have a gap of 3.80 eV, against a gap of 3.86 eV without spin–orbit coupling.", "Within 0.3 eV of their bottom, the conduction bands have minima at a point near k = (0, 0.45, 0.05) (one valley), at the zone-boundary point k = (0, 0, 1.5) (one valley, 0.05 eV higher), at a point near k = (0, 0, 1.2) (2 valleys, 0.19 eV higher) and at the zone-boundary point k = (0, 0, 1.5) (one valley, 0.21 eV higher). Here k is in the reciprocal axes of the conventional cell. Valleys with a barrier of under 15 meV between them count as one.", "The highest power factor is sought among the dopings of 10¹⁷ to 10²¹ per cm³ that give the coefficient the carriers' own sign, and leave the Fermi level within 0.5 eV of the gap. At 600 and 900 K it is still rising at one of those limits."]}, "run_times": {"this_property": ["r²SCAN+SOC single point with band energies, 2 runs (28 atoms, 32 k-points): 29 s (bands at 16 k-points) and 1.8 min (bands at 60 k-points) on 16 vCPUs (Intel Xeon).", "BoltzTraP2, band interpolation and Boltzmann transport (28 atoms, 26 bands, 40 irreducible k-points): 6 s on 4 vCPUs (AMD EPYC).", "BoltzTraP2, band interpolation and search for valleys (28 atoms, 26 bands, 40 irreducible k-points): 2 s on 4 vCPUs (AMD EPYC).", "Together these used 37 vCPU-minutes."]}}